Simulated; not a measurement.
{"formula": "CaRuPtGe2", "space_group": "I-4m2", "property": "plasma frequency and Fermi velocity", "method": {"name": "r²SCAN", "program": "The DFT code and BoltzTraP2 26.3.1", "known_error": "In our tests on 28 metals, its plasma frequencies missed the measured ones by 13% in the median and were mostly too high, most of all in the magnets Fe and FeSn, at 1.7 and 2.6 times the measured."}, "notes": ["BoltzTraP2 interpolated the bands from 210 irreducible k-points. The sums over the Fermi surface are at 300 K, without spin–orbit coupling. The plasma frequency is Drude's, unscreened. All electrons are taken to have one mean free path λ, which isn't calculated. Correlations that make electrons heavier are left out."], "values": {"plasma_frequency_eV": 4.12, "rms_fermi_velocity_1e5_m_per_s": 6.46, "resistivity_times_mean_free_path_1e-16_ohm_m2": 18.9, "lowest_plasma_frequency_eV": 3.76, "highest_plasma_frequency_eV": 4.76, "resistivity_times_mean_free_path_along_best_axis_1e-16_ohm_m2": 15.1, "resistivity_times_mean_free_path_along_worst_axis_1e-16_ohm_m2": 21.8}, "structure": {"cell": {"a": 4.165, "c": 10.466}, "sites": [["Ca", "2a", 0, 0, 0], ["Ru", "2c", 0, 0.5, 0.25], ["Pt", "2d", 0, 0.5, 0.75], ["Ge", "4e", 0, 0, 0.3756]], "relaxed_in": "r²SCAN", "starting_structure": "a calculated one from the Alexandria database"}, "ground_state": {"method": "r²SCAN", "program": "dft", "energy_above_hull_meV_per_atom": 0, "magnetic_order": "none"}, "notes_on_the_results": {"notes": ["The plasma frequency is 3.76 eV in the ab plane and 4.76 along c, with a root mean square of 4.12. On their own k-mesh, these sums have 0.28 states per eV and atom at the Fermi level.", "The resistivity times λ is 21.8 × 10⁻¹⁶ Ω m² in the ab plane and 15.1 along c, with a harmonic mean of 18.9."]}, "run_times": {"this_property": ["r²SCAN single point with band energies, 3 runs (5 atoms, 512 k-points): from 17 s (bands at 89 k-points) to 35 s (bands at 320 k-points) on 4 vCPUs (AMD EPYC), summing to 86 s.", "BoltzTraP2, band interpolation and Boltzmann transport, 2 runs (5 atoms, 3 bands): 4 s (89 irreducible k-points) and 4 s (210 irreducible k-points) on 4 vCPUs (AMD EPYC).", "Together these used 6.3 vCPU-minutes."]}}